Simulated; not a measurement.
{"formula": "Cs2ZnH4", "space_group": "Pnma", "property": "infrared spectrum", "method": {"name": "r²SCAN, from the harmonic vibrations at Γ and the Born charges", "program": "dft", "known_error": "In our tests of r²SCAN on 200 measured infrared and Raman lines of 41 crystals, half of the frequencies were within 1.6% and nine in ten within 7%, soft ones worst, but no intensity was compared with a measurement."}, "notes": ["By symmetry, the optical modes are 13Ag + 8B1g + 13B2g + 8B3g, seen in Raman spectra alone; 12B1u + 7B2u + 12B3u, seen in infrared spectra alone; and 8Au, seen in neither.", "Only a few kinds of bond are examined in naming a mode's motion, so it may also stretch others.", "The lines are at their harmonic, transverse frequencies. Stability away from Γ wasn't calculated. Intensities are areas, averaged over directions and for a mole of the formula as it's written. A relative one has the largest as 100, and is null where symmetry forbids the line. Brackets give the direction of the field that is absorbed. Only the main shares of the kinetic energy are given.", "The remaining notes are on the crystal's structure and ground state.", "The gap in r²SCAN is typically 20 to 30% too narrow, by our tests."], "caution": "Some of these results are doubtful; see the notes after them.", "values": {"infrared_active_lines": 31, "strongest_line_cm-1": 635, "its_intensity_km_per_mol": 1476, "total_intensity_km_per_mol": 8068, "highest_polar_longitudinal_frequency_cm-1": 1529, "lines": [{"frequency_cm-1": 38, "symmetry": "Ag", "relative_intensity": null, "raman_active": true, "kinetic_energy": "Cs 88%"}, {"frequency_cm-1": 39, "symmetry": "B1u (∥ c)", "relative_intensity": 0, "raman_active": false, "kinetic_energy": "Cs 89%"}, {"frequency_cm-1": 43, "symmetry": "B1g", "relative_intensity": null, "raman_active": true, "kinetic_energy": "Cs 96%"}, {"frequency_cm-1": 43, "symmetry": "Au", "relative_intensity": null, "raman_active": false, "kinetic_energy": "Cs 85%"}, {"frequency_cm-1": 44, "symmetry": "B3g", "relative_intensity": null, "raman_active": true, "kinetic_energy": "Cs 89%"}, {"frequency_cm-1": 44, "symmetry": "Ag", "relative_intensity": null, "raman_active": true, "kinetic_energy": "Cs 100%"}, {"frequency_cm-1": 47, "symmetry": "Au", "relative_intensity": null, "raman_active": false, "kinetic_energy": "Cs 99%"}, {"frequency_cm-1": 48, "symmetry": "B3u (∥ a)", "relative_intensity": 0, "raman_active": false, "kinetic_energy": "Cs 98%"}, {"frequency_cm-1": 48, "symmetry": "B2g", "relative_intensity": null, "raman_active": true, "kinetic_energy": "Cs 100%"}, {"frequency_cm-1": 52, "symmetry": "B2g", "relative_intensity": null, "raman_active": true, "kinetic_energy": "Cs 97%"}, {"frequency_cm-1": 52, "symmetry": "Ag", "relative_intensity": null, "raman_active": true, "kinetic_energy": "Cs 86%"}, {"frequency_cm-1": 53, "symmetry": "B1g", "relative_intensity": null, "raman_active": true, "kinetic_energy": "Cs 81%, Zn 19%"}, {"frequency_cm-1": 55, "symmetry": "B3u (∥ a)", "relative_intensity": 0, "raman_active": false, "kinetic_energy": "Cs 99%"}, {"frequency_cm-1": 55, "symmetry": "Ag", "relative_intensity": null, "raman_active": true, "kinetic_energy": "Cs 95%"}, {"frequency_cm-1": 57, "symmetry": "B3g", "relative_intensity": null, "raman_active": true, "kinetic_energy": "Cs 98%"}, {"frequency_cm-1": 58, "symmetry": "B1u (∥ c)", "relative_intensity": 0, "raman_active": false, "kinetic_energy": "Cs 96%"}, {"frequency_cm-1": 60, "symmetry": "B2u (∥ b)", "relative_intensity": 0, "raman_active": false, "kinetic_energy": "Cs 100%"}, {"frequency_cm-1": 60, "symmetry": "B3u (∥ a)", "relative_intensity": 0, "raman_active": false, "kinetic_energy": "Cs 98%"}, {"frequency_cm-1": 62, "symmetry": "B2g", "relative_intensity": null, "raman_active": true, "kinetic_energy": "Cs 91%"}, {"frequency_cm-1": 66, "symmetry": "B2g", "relative_intensity": null, "raman_active": true, "kinetic_energy": "Cs 94%"}, {"frequency_cm-1": 71, "symmetry": "B1u (∥ c)", "relative_intensity": 0, "raman_active": false, "kinetic_energy": "Cs 100%"}, {"frequency_cm-1": 94, "symmetry": "Au", "relative_intensity": null, "raman_active": false, "kinetic_energy": "Zn 79%, Cs 16%", "motion": "shifts ZnH₄ groups"}, {"frequency_cm-1": 95, "symmetry": "B2u (∥ b)", "relative_intensity": 5, "raman_active": false, "kinetic_energy": "Zn 75%, Cs 21%", "motion": "shifts ZnH₄ groups"}, {"frequency_cm-1": 95, "symmetry": "B1u (∥ c)", "relative_intensity": 3, "raman_active": false, "kinetic_energy": "Zn 79%, Cs 17%", "motion": "shifts ZnH₄ groups"}, {"frequency_cm-1": 96, "symmetry": "B3g", "relative_intensity": null, "raman_active": true, "kinetic_energy": "Zn 84%", "motion": "shifts ZnH₄ groups"}, {"frequency_cm-1": 98, "symmetry": "Ag", "relative_intensity": null, "raman_active": true, "kinetic_energy": "Zn 84%", "motion": "shifts ZnH₄ groups"}, {"frequency_cm-1": 99, "symmetry": "B1g", "relative_intensity": null, "raman_active": true, "kinetic_energy": "Zn 73%, Cs 24%", "motion": "shifts ZnH₄ groups"}, {"frequency_cm-1": 100, "symmetry": "B3u (∥ a)", "relative_intensity": 4, "raman_active": false, "kinetic_energy": "Zn 78%, Cs 18%", "motion": "shifts ZnH₄ groups"}, {"frequency_cm-1": 103, "symmetry": "B2g", "relative_intensity": null, "raman_active": true, "kinetic_energy": "Zn 87%", "motion": "shifts ZnH₄ groups"}, {"frequency_cm-1": 103, "symmetry": "Ag", "relative_intensity": null, "raman_active": true, "kinetic_energy": "Zn 79%, Cs 18%", "motion": "shifts ZnH₄ groups"}, {"frequency_cm-1": 104, "symmetry": "B1u (∥ c)", "relative_intensity": 2, "raman_active": false, "kinetic_energy": "Zn 78%, Cs 19%", "motion": "shifts ZnH₄ groups"}, {"frequency_cm-1": 106, "symmetry": "B2g", "relative_intensity": null, "raman_active": true, "kinetic_energy": "Zn 89%", "motion": "shifts ZnH₄ groups"}, {"frequency_cm-1": 110, "symmetry": "B3u (∥ a)", "relative_intensity": 0, "raman_active": false, "kinetic_energy": "Zn 91%", "motion": "shifts ZnH₄ groups"}, {"frequency_cm-1": 321, "symmetry": "B3g", "relative_intensity": null, "raman_active": true, "kinetic_energy": "H 100%", "motion": "turns ZnH₄ groups"}, {"frequency_cm-1": 327, "symmetry": "B2u (∥ b)", "relative_intensity": 0, "raman_active": false, "kinetic_energy": "H 100%", "motion": "turns ZnH₄ groups"}, {"frequency_cm-1": 332, "symmetry": "Au", "relative_intensity": null, "raman_active": false, "kinetic_energy": "H 100%", "motion": "turns ZnH₄ groups"}, {"frequency_cm-1": 342, "symmetry": "B1g", "relative_intensity": null, "raman_active": true, "kinetic_energy": "H 100%", "motion": "turns ZnH₄ groups"}, {"frequency_cm-1": 347, "symmetry": "B2u (∥ b)", "relative_intensity": 0, "raman_active": false, "kinetic_energy": "H 100%", "motion": "turns ZnH₄ groups"}, {"frequency_cm-1": 354, "symmetry": "Au", "relative_intensity": null, "raman_active": false, "kinetic_energy": "H 99%", "motion": "turns ZnH₄ groups"}, {"frequency_cm-1": 354, "symmetry": "Ag", "relative_intensity": null, "raman_active": true, "kinetic_energy": "H 99%", "motion": "turns ZnH₄ groups"}, {"frequency_cm-1": 357, "symmetry": "B1u (∥ c)", "relative_intensity": 0, "raman_active": false, "kinetic_energy": "H 100%", "motion": "turns ZnH₄ groups"}, {"frequency_cm-1": 358, "symmetry": "B2g", "relative_intensity": null, "raman_active": true, "kinetic_energy": "H 100%", "motion": "turns ZnH₄ groups"}, {"frequency_cm-1": 362, "symmetry": "B3g", "relative_intensity": null, "raman_active": true, "kinetic_energy": "H 100%", "motion": "turns ZnH₄ groups"}, {"frequency_cm-1": 365, "symmetry": "B1g", "relative_intensity": null, "raman_active": true, "kinetic_energy": "H 100%", "motion": "turns ZnH₄ groups"}, {"frequency_cm-1": 371, "symmetry": "B3u (∥ a)", "relative_intensity": 0, "raman_active": false, "kinetic_energy": "H 100%", "motion": "turns ZnH₄ groups"}, {"frequency_cm-1": 612, "symmetry": "B1u (∥ c)", "relative_intensity": 98, "raman_active": false, "kinetic_energy": "H 96%", "motion": "bends ZnH₄ groups"}, {"frequency_cm-1": 630, "symmetry": "B2u (∥ b)", "relative_intensity": 98, "raman_active": false, "kinetic_energy": "H 97%", "motion": "bends ZnH₄ groups"}, {"frequency_cm-1": 635, "symmetry": "B3u (∥ a)", "relative_intensity": 100, "raman_active": false, "kinetic_energy": "H 97%", "motion": "bends ZnH₄ groups"}, {"frequency_cm-1": 637, "symmetry": "Ag", "relative_intensity": null, "raman_active": true, "kinetic_energy": "H 97%", "motion": "bends ZnH₄ groups"}, {"frequency_cm-1": 637, "symmetry": "Au", "relative_intensity": null, "raman_active": false, "kinetic_energy": "H 97%", "motion": "bends ZnH₄ groups"}, {"frequency_cm-1": 646, "symmetry": "B1u (∥ c)", "relative_intensity": 1, "raman_active": false, "kinetic_energy": "H 97%", "motion": "bends ZnH₄ groups"}, {"frequency_cm-1": 647, "symmetry": "B3g", "relative_intensity": null, "raman_active": true, "kinetic_energy": "H 97%", "motion": "bends ZnH₄ groups"}, {"frequency_cm-1": 648, "symmetry": "B1g", "relative_intensity": null, "raman_active": true, "kinetic_energy": "H 97%", "motion": "bends ZnH₄ groups"}, {"frequency_cm-1": 663, "symmetry": "B2g", "relative_intensity": null, "raman_active": true, "kinetic_energy": "H 98%", "motion": "bends ZnH₄ groups"}, {"frequency_cm-1": 668, "symmetry": "Ag", "relative_intensity": null, "raman_active": true, "kinetic_energy": "H 97%", "motion": "bends ZnH₄ groups"}, {"frequency_cm-1": 695, "symmetry": "Ag", "relative_intensity": null, "raman_active": true, "kinetic_energy": "H 100%", "motion": "bends ZnH₄ groups"}, {"frequency_cm-1": 701, "symmetry": "B3u (∥ a)", "relative_intensity": 3, "raman_active": false, "kinetic_energy": "H 100%", "motion": "bends ZnH₄ groups"}, {"frequency_cm-1": 705, "symmetry": "Au", "relative_intensity": null, "raman_active": false, "kinetic_energy": "H 100%", "motion": "bends ZnH₄ groups"}, {"frequency_cm-1": 705, "symmetry": "B2u (∥ b)", "relative_intensity": 2, "raman_active": false, "kinetic_energy": "H 100%", "motion": "bends ZnH₄ groups"}, {"frequency_cm-1": 708, "symmetry": "B2g", "relative_intensity": null, "raman_active": true, "kinetic_energy": "H 100%", "motion": "bends ZnH₄ groups"}, {"frequency_cm-1": 709, "symmetry": "B3u (∥ a)", "relative_intensity": 0, "raman_active": false, "kinetic_energy": "H 98%", "motion": "bends ZnH₄ groups"}, {"frequency_cm-1": 710, "symmetry": "B1g", "relative_intensity": null, "raman_active": true, "kinetic_energy": "H 100%", "motion": "bends ZnH₄ groups"}, {"frequency_cm-1": 712, "symmetry": "B3g", "relative_intensity": null, "raman_active": true, "kinetic_energy": "H 100%", "motion": "bends ZnH₄ groups"}, {"frequency_cm-1": 720, "symmetry": "B2g", "relative_intensity": null, "raman_active": true, "kinetic_energy": "H 98%", "motion": "bends ZnH₄ groups"}, {"frequency_cm-1": 726, "symmetry": "B1u (∥ c)", "relative_intensity": 0, "raman_active": false, "kinetic_energy": "H 100%", "motion": "bends ZnH₄ groups"}, {"frequency_cm-1": 1421, "symmetry": "Ag", "relative_intensity": null, "raman_active": true, "kinetic_energy": "H 99%", "motion": "stretches Zn–H antisymmetrically"}, {"frequency_cm-1": 1429, "symmetry": "B2g", "relative_intensity": null, "raman_active": true, "kinetic_energy": "H 99%", "motion": "stretches Zn–H antisymmetrically"}, {"frequency_cm-1": 1430, "symmetry": "B1u (∥ c)", "relative_intensity": 67, "raman_active": false, "kinetic_energy": "H 99%", "motion": "stretches Zn–H antisymmetrically"}, {"frequency_cm-1": 1433, "symmetry": "B3u (∥ a)", "relative_intensity": 74, "raman_active": false, "kinetic_energy": "H 99%", "motion": "stretches Zn–H antisymmetrically"}, {"frequency_cm-1": 1436, "symmetry": "Ag", "relative_intensity": null, "raman_active": true, "kinetic_energy": "H 99%", "motion": "stretches Zn–H antisymmetrically"}, {"frequency_cm-1": 1442, "symmetry": "B1u (∥ c)", "relative_intensity": 7, "raman_active": false, "kinetic_energy": "H 99%", "motion": "stretches Zn–H antisymmetrically"}, {"frequency_cm-1": 1448, "symmetry": "B1g", "relative_intensity": null, "raman_active": true, "kinetic_energy": "H 99%", "motion": "stretches Zn–H antisymmetrically"}, {"frequency_cm-1": 1448, "symmetry": "B2u (∥ b)", "relative_intensity": 79, "raman_active": false, "kinetic_energy": "H 99%", "motion": "stretches Zn–H antisymmetrically"}, {"frequency_cm-1": 1450, "symmetry": "B2g", "relative_intensity": null, "raman_active": true, "kinetic_energy": "H 99%", "motion": "stretches Zn–H antisymmetrically"}, {"frequency_cm-1": 1451, "symmetry": "Au", "relative_intensity": null, "raman_active": false, "kinetic_energy": "H 99%", "motion": "stretches Zn–H antisymmetrically"}, {"frequency_cm-1": 1451, "symmetry": "B3g", "relative_intensity": null, "raman_active": true, "kinetic_energy": "H 99%", "motion": "stretches Zn–H antisymmetrically"}, {"frequency_cm-1": 1466, "symmetry": "B3u (∥ a)", "relative_intensity": 0, "raman_active": false, "kinetic_energy": "H 99%", "motion": "stretches Zn–H antisymmetrically"}, {"frequency_cm-1": 1525, "symmetry": "Ag", "relative_intensity": null, "raman_active": true, "kinetic_energy": "H 100%", "motion": "stretches Zn–H symmetrically"}, {"frequency_cm-1": 1527, "symmetry": "B1u (∥ c)", "relative_intensity": 1, "raman_active": false, "kinetic_energy": "H 100%", "motion": "stretches Zn–H symmetrically"}, {"frequency_cm-1": 1527, "symmetry": "B3u (∥ a)", "relative_intensity": 0, "raman_active": false, "kinetic_energy": "H 100%", "motion": "stretches Zn–H symmetrically"}, {"frequency_cm-1": 1530, "symmetry": "B2g", "relative_intensity": null, "raman_active": true, "kinetic_energy": "H 100%", "motion": "stretches Zn–H symmetrically"}]}, "structure": {"cell": {"a": 8.596, "b": 6.292, "c": 11.057}, "sites": [["Cs", "4c", 0.0169, 0.25, 0.1841], ["Cs", "4c", 0.3408, 0.25, 0.9042], ["Zn", "4c", 0.2539, 0.25, 0.5846], ["H", "4c", 0.194, 0.25, 0.4423], ["H", "4c", 0.4452, 0.25, 0.5952], ["H", "8d", 0.184, 0.0356, 0.6512]], "relaxed_in": "r²SCAN", "starting_structure": "a calculated one from the Materials Project"}, "ground_state": {"method": "r²SCAN", "program": "dft", "energy_above_hull_meV_per_atom": 0, "magnetic_order": "none"}, "notes_on_the_results": {"notes": ["The second strongest line, at 612 cm⁻¹, is 98% as strong as the strongest, so a small error could make them change places.", "The Born charges, as means over directions and each element's atoms, are 1.18 for Cs, 0.84 for Zn and −0.80 for H."]}, "run_times": {"this_property": ["r²SCAN DFPT Γ-point phonons, permittivity and Born charges with their ground state (28 atoms, 16 k-points, further k-points of its own for the field's response): 49 s on 16 vCPUs (AMD EPYC)."]}}